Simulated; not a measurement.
{"formula": "AgNbWO6", "space_group": "P-31c", "property": "effective masses", "method": {"name": "r²SCAN without spin–orbit coupling or phonons, as the bare bands' conductivity masses, averaged over each edge's carriers at 300 K", "program": "The DFT code and BoltzTraP2 26.3.1", "known_error": "In our tests against HSE06 with spin–orbit coupling, r²SCAN's mean masses were 8% off for the electrons of 12 semiconductors and 13% off for the holes of nine, which were mostly too light."}, "notes": ["A carrier's mass is the harmonic mean over directions.", "The distance to the next band is the least at one k-point, among the states within 0.1 eV of the edge.", "Spin–orbit coupling on its heavy atoms can change the masses markedly.", "Coordinates of k are in the reciprocal axes of the conventional cell.", "The remaining notes are on the crystal's structure and ground state.", "r²SCAN puts Cu's and Ag's filled d levels too high, so such a compound's gap is typically 0.8 to 1.5 eV too narrow, and can close.", "With spin–orbit coupling a gap in r²SCAN is usually too narrow, so it needn't be nearer the real one than the gap without."], "values": {"electron_mass_mₑ": 2.2, "electron_masses_by_direction_mₑ": {"in the ab plane": 1.6, "along c": 12}, "electron_density_of_states_mass_mₑ": 4.3, "effective_density_of_conduction_states_at_300_K_per_cm3": 2.2e+20, "conduction_bottom_at": "near k = (0.65, −0.32, 0.49)", "distance_to_the_next_conduction_band_eV": 0.0, "hole_mass_mₑ": 1.2, "hole_masses_by_direction_mₑ": {"in the ab plane": 1.5, "along c": 0.84}, "hole_density_of_states_mass_mₑ": 2.9, "effective_density_of_valence_states_at_300_K_per_cm3": 1.3e+20, "valence_top_at": "M", "distance_to_the_next_valence_band_eV": 0.14}, "structure": {"cell": {"a": 5.236, "c": 9.983}, "sites": [["Ag", "2b", 0, 0, 0], ["Nb", "2c", "1/3", "2/3", 0.25], ["W", "2d", "2/3", "1/3", 0.25], ["O", "12i", 0.0094, 0.3857, 0.6424]], "relaxed_in": "r²SCAN", "starting_structure": "a calculated one from the Alexandria database"}, "ground_state": {"method": "r²SCAN", "program": "dft", "energy_above_hull_meV_per_atom": 64, "magnetic_order": "none"}, "run_times": {"this_property": ["r²SCAN single point with band energies, 2 runs (18 atoms, 48 k-points): 8 s (bands at 1 k-point) and 15 s (bands at 40 k-points) on 4 vCPUs (AMD EPYC).", "r²SCAN single point with band energies, 4 runs (18 atoms, 48 k-points): from 9 s (bands at 72 k-points) to 25 s (bands at 320 k-points) on 16 vCPUs (AMD EPYC), summing to 72 s.", "BoltzTraP2, band interpolation and Boltzmann transport (18 atoms, 9 bands, 284 irreducible k-points): 12 s on 4 vCPUs (AMD EPYC).", "Together these used 22 vCPU-minutes."]}}